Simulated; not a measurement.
{"formula": "PbGeI4", "space_group": "C2/m", "property": "band gap", "method": {"name": "HSE06, without phonons or spin–orbit coupling, but for the values that name the coupling", "program": "dft", "known_error": "In our tests on ten halides of Tl or Pb, HSE06 without spin–orbit coupling missed the measured gap by 0.3 eV on average, either way."}, "notes": ["The change that spin–orbit coupling makes to the gap is from HSE06 made self-consistent with it.", "In our tests on five halides of Tl or Pb, HSE06's gap with the coupling was 0.4 to 1.0 eV narrower than the measured one.", "Coordinates of k are in the reciprocal axes of the conventional cell."], "structure": {"cell": {"a": 14.219, "b": 4.362, "c": 7.69, "beta": 100.65}, "sites": [["Pb", "2a", 0, 0, 0], ["Ge", "2d", 0, 0.5, 0.5], ["I", "4i", 0.1258, 0, 0.3931], ["I", "4i", 0.367, 0, 0.1438]], "relaxed_in": "r²SCAN+rVV10", "starting_structure": "a calculated one from the Alexandria database"}, "values": {"band_gap_eV": 2.73, "gap_type": "direct", "valence_top_at": "zone-boundary point k = (1, 0, 0)", "conduction_bottom_at": "zone-boundary point k = (1, 0, 0)", "least_direct_gap_eV": 2.73, "band_gap_with_spin_orbit_eV": 2.24, "least_direct_gap_with_spin_orbit_eV": 2.24}, "ground_state": {"method": "r²SCAN+rVV10", "program": "dft", "energy_above_hull_meV_per_atom": 11, "band_gap_eV": 2.34, "band_gap_with_spin_orbit_eV": 1.89, "magnetic_order": "none"}, "run_times": {"this_property": ["HSE06 single point with band energies, 2 runs (6 atoms): 9 s (16 k-points, bands at 1 k-point) and 24 s (48 k-points, bands at 3 k-points) on 16 vCPUs (Intel Xeon).", "HSE06+SOC single point with band energies (6 atoms, 16 k-points, bands at 1 k-point): 69 s on 16 vCPUs (Intel Xeon).", "Together these used 27 vCPU-minutes."]}}